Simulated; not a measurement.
{"formula": "CaZn2Ga2", "space_group": "I4/mmm", "property": "orbital make-up of the electronic states", "method": {"name": "r²SCAN, with Löwdin's projections of the states", "program": "our DFT code", "known_error": "In our tests on 61 crystals, our DFT code and VASP agreed within 0.05 eV on a centre and 1 point on a share nine times in ten, but another choice of orbitals often changes a share by 10 to 60% of itself, and typically moves a centre by 0.1 eV, or by 0.3 for an early metal's d and 0.7 for a metal's p."}, "notes": ["Our DFT code projects the states on free atoms' orbitals, made orthogonal by Löwdin's method, and our own script averages over energy, so counts and shares are approximate.", "A shell's centre is the mean energy of the middle 80% of its filled states, over all its element's atoms, and its marks are the means around their 10% and 90% points. Its count includes its share of the bonds, so a formally empty shell has one too.", "In our tests against measurement (in arXiv:1505.05245 and arXiv:2007.11150), r²SCAN put the d states of Zn and Cd 1.6 to 3.2 eV too high.", "Energies are from the Fermi level, and states are counted down to −17 eV. A shell may have gaps between its marks, so its centre is a mean and needn't be a level. Weight in a distant band can pull a mark far out, and the centre too.", "Densities of states are of both spins, and are converged to about 5%, except beside narrow peaks and in dips. Those at the Fermi level are averaged over about 0.1 eV, so beside a steep edge they take in its tail.", "The rest of the states lies in shells that aren't named, such as most elements' outer s, or in no orbital, as between the atoms. Most metals' empty p shells aren't projected on, so their neighbours' counts and shares take in part of that weight.", "The empty d shell of Ca is projected on for the shares, and not for the counts.", "The d shell of Ca is wide enough to take in part of the neighbours' states, so its weight at the Fermi level can be too high."], "structure": {"cell": {"a": 4.136, "c": 10.987}, "sites": [["Ca", "2a", 0, 0, 0], ["Zn", "4e", 0, 0, 0.3892], ["Ga", "4d", 0, 0.5, 0.25]], "relaxed_in": "r²SCAN", "starting_structure": "a calculated one from the Open Quantum Materials Database"}, "values": {"filled_shells": {"Zn 3d": {"electrons_per_atom": 9.9, "centre_eV": -7.58, "lower_mark_eV": -8.0, "upper_mark_eV": -7.2}, "Ga 4s": {"electrons_per_atom": 1.4, "centre_eV": -6.2, "lower_mark_eV": -9.7, "upper_mark_eV": -2.0}, "Ga 4p": {"electrons_per_atom": 2.8, "centre_eV": -3.1, "lower_mark_eV": -7.8, "upper_mark_eV": -0.6}}, "states_at_the_fermi_level_per_eV_per_atom": 0.33, "mean_states_per_eV_per_atom_in_ranges_from_the_fermi_level": {"−1.5 to 0 eV": 0.41, "−0.3 to 0 eV": 0.34, "0 to 0.3 eV": 0.33, "0 to 1.5 eV": 0.25}, "shares_at_the_fermi_level_percent": {"Ga 4p": 46, "Ca 3d": 22, "Ga 4s": 7, "Zn 3d": 1, "the rest": 24}, "states_at_the_fermi_level_per_eV_per_atom_of_its_element": {"Ca 3d": 0.36, "Zn 3d": 0.011, "Ga 4s": 0.059, "Ga 4p": 0.37}}, "ground_state": {"method": "r²SCAN", "program": "our DFT code", "energy_above_hull_meV_per_atom": 38, "magnetic_order": "none"}, "notes_on_the_results": {"notes": ["Within 1.5 eV of the Fermi level the density of states, per eV and atom and averaged over about 0.1 eV, is highest (0.52) at −1.30 eV. Within 1.5 eV of the Fermi level it is lowest (0.15) at the upper end of that range.", "The remaining notes are on the crystal's structure and ground state.", "The crystal lies 38 meV per atom above another structure of this formula, one from Alexandria in space group I4/mmm too but with its atoms arranged differently."]}, "run_times": {"this_property": ["Our DFT code, r²SCAN single point with density of states, 2 runs (5 atoms, 9×9×9 k-mesh, 17×17×17 k-mesh for the density of states): 29 to 35 s each on 4 vCPUs (AMD EPYC).", "Of these, the runs added for the analysis of the shells (methods run: r²SCAN) used 2.3 vCPU-minutes.", "Of these, the runs added for the analysis of the Fermi level (methods run: r²SCAN) used 1.9 vCPU-minutes.", "A calculation may also rest on runs that weren't added for it."]}}